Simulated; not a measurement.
{"formula": "Mn2RhGe", "space_group": "F-43m", "property": "optical response and colour of a metal", "method": {"name": "r²SCAN", "program": "dft", "known_error": "In our tests on 21 metals, its reflectance near 633 nm missed the measured one by 4 percentage points in the median, but by 19 to 28 in copper, TiN and AuAl₂, and in an earlier test by 38 in VN."}, "notes": ["The spectrum is that of independent particles, without local fields or spin–orbit coupling. The free electrons' damping isn't calculated, but taken as 0.1 eV. The transitions between bands are smeared by 0.1 eV, and their lifetimes, which would smooth peaks and dips, are left out.", "A reflectance is a flat surface's at normal incidence, and the colour is that of its mirror reflection in daylight. They and ε are means over polarisations. The film is free-standing and has that mean ε, and the sunlight is AM1.5G. The sphere is far smaller than the wavelength, and a value for a range is a mean over photon energy. The dip is the lowest clear local minimum from 390 to 750 nm, and its place is only rough.", "These are the figures of the magnetic order that is given, and can change much with that order. The plasma energy and colour can be far off if the moments are false.", "The lowest plasmon is taken as the first energy at which ε₁ rises through zero with an ε₂ under 2, or under 5 if that zero is sharp. The strongest peak of energy loss can lie far higher. Over 8 eV ε₁ often grazes zero, so the plasmon can be many eV wide, and another zero could have counted. Its energy hasn't been tested against measurement.", "The remaining notes are on the crystal's structure and ground state.", "r²SCAN can give a metal moments that are too large, or that the real one lacks, and can choose the wrong order.", "r²SCAN's large moments on Mn made several metals' volumes over 5% too large in our tests."], "caution": "The crystal's structure or ground state is in some doubt; see the notes after the results.", "structure": {"cell": {"a": 6.07}, "sites": [["Mn", "4a", 0, 0, 0], ["Mn", "4c", 0.25, 0.25, 0.25], ["Rh", "4b", 0.5, 0.5, 0.5], ["Ge", "4d", 0.75, 0.75, 0.75]], "relaxed_in": "r²SCAN", "starting_structure": "a calculated one from the Open Quantum Materials Database"}, "values": {"unscreened_plasma_energy_of_free_electrons_eV": 4.3, "lowest_plasmon_eV": 17.44, "interband_onset_eV": null, "reflectance_percent": {"450 nm": 43, "550 nm": 43, "633 nm": 45, "650 nm": 47}, "permittivity_at_633_nm": {"ε1": 3.6, "ε2": 15}, "dip_in_reflectance": {"wavelength_nm": 590, "reflectance_percent": 41}, "interband_ε2": {"0.5 eV": 36, "0.75 eV": 26, "1 eV": 18, "1.25 eV": 16, "1.5 eV": 17, "2 eV": 14, "3 eV": 16, "5 eV": 7.8}, "colour_CIELAB": {"L*": 72, "a*": -1, "b*": 0, "C*": 1}, "sunlight_absorbed_by_an_opaque_piece_percent": 50, "daylight_through_a_10_nm_film_percent": 29, "absorption_of_a_small_sphere_in_water_um2_per_um3": {"400 to 700 nm": 13, "700 to 1350 nm": 6.8}, "mean_interband_ε2_from_800_to_2500_nm": 22}, "ground_state": {"method": "r²SCAN", "program": "dft", "energy_above_hull_meV_per_atom": 72, "magnetic_order": "ferrimagnetic", "kind_of_order_is_decided_in_this_method": false}, "notes_on_the_results": {"notes": ["The mean ε₁ first rises through zero at 1.14 eV, but with an ε₂ of 17 that is too damped to count as a plasmon. The lowest zero that is sharp, or has little loss, is the plasmon at 17.44 eV.", "Up to 8 eV, the mean ε₂ of the transitions between bands has a local peak of 18 at 4.0 eV. It is already over 1 at 0.3 eV, the lowest energy that is looked at, so no onset is given. A clear window, in which it stays under 1 just above the plasmon, is looked for only where the plasmon lies under 5 eV.", "Between 0.5 and 5 eV, a small sphere of it in water absorbs with its most prominent peak at 3.60 eV, where its cross-section for each volume is 24 μm² per μm³ and ε is 3.1 + 12i. By 5 eV that cross-section has risen further, to 66. The sphere's plasmon needs ε₁ near −3.5 and a small ε₂.", "The remaining notes are on the crystal's structure and ground state.", "The magnetic order is undecided, since the lowest states are too close to rank with confidence."]}, "run_times": {"this_property": ["r²SCAN single point with independent-particle optics (4 atoms, 16×16×16 k-mesh, 65 bands, k·p interpolation between the k-points, spin-polarised): 2.0 min on 4 vCPUs (AMD EPYC)."]}}